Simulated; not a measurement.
{"step": "Si2H6* + Cl* → SiH3SiH2* + HCl*", "covered_by": "Cl*, 10 in the cell, or 8.5 a nm²", "face": "CoSi(100)", "about": "Part of a network of reactions for the thermal atomic layer deposition of CoSi on itself. The slab was cut from the crystal at rev-vdW-DF2's lattice (a = 4.419 Å), and is 7.5 Å thick, with its lowest 50% of atoms held and Co and Si outermost. In rev-vdW-DF2 it had the lowest surface energy, by only 1 to 3%, of 29 endings of 6 low-index faces that aren't polar, each in its smallest cell, at chemical potentials midway between those of the film's equilibria with its two neighbouring solids. In rev-vdW-DF2's tests of this slab with Cl, CO and an adatom, a finer k-mesh than the energies' moved an energy of adsorption by up to 0.008 eV (0.5%), a wider cell (where the site was the same) by 0.005 eV (0.3%), and more held layers by 0.01 eV (0.7%), where the percentages are of those energies' mean size. The clean slab has no moment in rev-vdW-DF2, but r²SCAN+rVV10 has a magnetic state that is 20 meV an atom lower, which isn't used.", "method": "Plane-wave PAW DFT in our DFT code. rev-vdW-DF2 made the structures and vibrations, from starts that learned potentials proposed, and r²SCAN+rVV10, optB88-vdW and RPBE are single points on those structures. optB88-vdW is close kin to rev-vdW-DF2, so their agreement shows little. RPBE has no dispersion, so it binds large fragments too weakly, to the slab and to each other. A star marks what is adsorbed. Energies are electronic, with no zero-point energy unless they say so. PET-MAD ran with D3 dispersion. The slab is Co48Si48, with its lowest 48 atoms held, in a cell of 1.17 nm² by 25 Å, with a dipole correction. Its k-mesh is 2×2 shifted for structures and 3×3 for energies, which are extrapolated from a Gaussian smearing of 0.2 eV. Each energy had a search for lower electronic states. rev-vdW-DF2's also tested for a magnet, and the other methods have spin only where it found one. In a bond or a structure the slab's atoms are marked (s) and the layer's (l), and z is from the slab's highest atom under the layer alone. Atoms count as bonded within 1.22 times the sum of their covalent radii plus 0.1 Å, and hollows of different stacking aren't told apart. Wavenumbers are with the slab held still, so by the reduced mass the stretch of a bond to one of its atoms is too low, by up to about half where that atom is much the lighter. The layer is held still too, so the stretch of a heavy atom's bond to one of its light atoms can be several times too low. The layer's copies are spectators, and whatever the equation names is added to them. Every structure has that same count, which stay whole on the slab but are arranged anew, and its energy is taken against the layer alone, as its own search arranged it, which needn't be the lowest way. What is added can squeeze the spectators into the rest of a small cell, which can cost more than on a wide face at this coverage. Only a metal atom that is added, bare or in a complex, may bond to spectators, and not if one of its ligands is their like. Any other bond to one counts as another species, and so as another step. Whether such a layer would form, or last at a process's temperature, isn't tested here. Each reactant and product is at its lowest found, in a cell of its own with the whole layer. But Si2H6* was sought by landing the free molecule, so a lower form may lie behind a barrier. A path may pass through such a form, and the values still count from the given one.", "the_layer_alone_in_rev-vdW-DF2": {"copies_by_their_bonds": {"Cl to 1 Co and 1 Si": 8, "Cl to 1 Si": 2}, "it_rebuilds_the_face": "It moves atoms of the slab by up to about 1.1 Å."}, "search": "The learned potential PET-MAD began 18 scans and 40 guesses with the bonds half made, tried tops in 96 further arrangements of the spectators, and refined the lowest. DFT tried 1 of its lowest paths, and a lower one may exist. Moves between sites, of the spectators too, are taken to be faster than the step.", "known_errors": ["Against 15 barriers of small molecules on Ru, Rh, Ir and NiAl, derived from measurements (three are those of functionals that match molecular beams, one of them RPBE), the mean absolute error was 0.41 eV (46% of the mean size) in rev-vdW-DF2, 0.50 (55%) in r²SCAN+rVV10, 0.35 (39%) in optB88-vdW and 0.16 (18%) in RPBE. On average rev-vdW-DF2 put the 7 from the gas 0.56 eV (77%) too low, the 5 splittings on the surface 0.29 eV (31%) too low and the 3 recombinations 0.28 eV (22%) too high. In rev-vdW-DF2, 29 differences between them of over 0.2 eV (0.87 on average) were 58% off, and 86% had the right sign. So rev-vdW-DF2 missed our pass mark (0.2 eV and 25%, with differences under 50% off and 85% right in sign). RPBE met it. Trends between faces are barely tested. No measured case had a halogen, a precursor or a large ligand, or was on Mo or a silicide.", "That check is of clean faces. Among spectators only two values were checked, water's binding among O on Ru and CO's barrier to burning among O on Rh (with 0.44 of a layer, against the measured 0.5), and the mean absolute error was 0.18 eV (20% of the mean size) in rev-vdW-DF2, 0.33 (37%) in r²SCAN+rVV10, 0.18 (21%) in optB88-vdW and 0.27 (30%) in RPBE. These are too few for a pass.", "A lower arrangement may exist. A fragment that is no step's reactant has seldom had such a start.", "Of 161 random states and tops on covered faces, a search twice as long from another seed found one lower by over 0.1 eV for 29 (18%), by 1.12 eV at most, and only a higher one for 25. It found one for 1 of the 2 that had none.", "In 14 random cases with no spin in the narrower cells, VASP's r²SCAN+rVV10 gave the saddles' heights over their two ends within 0.008 eV of this program's on average (1.0% of their mean size), and 0.04 eV at worst."], "outcome": "The top is a saddle that was converged on DFT's forces, with a negative curvature along its mode. DFT relaxations from its two sides gave the structures before and after it. Those could stop at 0.05 eV/Å, so either may be a shelf and no true minimum.", "top_above_the_reactants_eV": {"covered": {"rev-vdW-DF2": 1.58, "r²SCAN+rVV10": 1.53, "optB88-vdW": 2.01, "RPBE": 2.62, "range": "1.09 eV, 56% of their mean size (0.48 eV without RPBE)"}, "clean": {"rev-vdW-DF2": 0.78, "r²SCAN+rVV10": 0.9, "optB88-vdW": 0.83, "RPBE": 0.86}}, "top_above_the_products_eV": {"covered": {"rev-vdW-DF2": 1.39, "r²SCAN+rVV10": 1.56, "optB88-vdW": 1.19, "RPBE": 1.55, "range": "0.37 eV, 26% of their mean size (0.37 eV without RPBE)"}, "clean": {"rev-vdW-DF2": 0.35, "r²SCAN+rVV10": 0.44, "optB88-vdW": 0.28, "RPBE": 0.38}}, "reaction_energy_eV": {"covered": {"rev-vdW-DF2": 0.19, "r²SCAN+rVV10": -0.03, "optB88-vdW": 0.81, "RPBE": 1.07, "range": "1.10 eV, 210% of their mean size (0.84 eV without RPBE)", "signs": "too near zero to tell"}, "clean": {"rev-vdW-DF2": 0.43, "r²SCAN+rVV10": 0.45, "optB88-vdW": 0.55, "RPBE": 0.48}}, "rise_of_the_top_from_the_clean_face_eV": {"rev-vdW-DF2": 4.18, "r²SCAN+rVV10": 4.58, "optB88-vdW": 4.22, "RPBE": 5.07, "range": "0.89 eV, 20% of their mean size (0.40 eV without RPBE)", "signs": "agree"}, "rates": {"about": "By transition-state theory, at kT/h over the highest in free energy of the top and the two sides, with no tunnelling, diffusion or count of equivalent paths. Where two fragments meet, a constant is per site, and is to be multiplied by both coverages. The adsorbate's atoms vibrate harmonically on a rigid slab, with imaginary modes and those under 50 cm⁻¹ raised to that, which understates the entropy of what is loosely bound. They leave out the layer's own vibrations and the entropy of its arrangements.", "°C": [200, 300, 400], "forward": {"rev-vdW-DF2_zero_point_change_to_the_top_eV": -0.07, "rev-vdW-DF2_prefactor_over_the_top_at_300_°C_per_s": "6.8e+10", "log10_rate_constant_per_s": {"rev-vdW-DF2": [-5.3, -2.5, -0.5], "r²SCAN+rVV10": [-4.7, -2.0, -0.1], "optB88-vdW": [-9.8, -6.2, -3.7], "RPBE": [-16.3, -11.5, -8.2], "range": [11.6, 9.5, 8.1], "range_without_RPBE": [5.1, 4.2, 3.6]}}, "backward": {"rev-vdW-DF2_zero_point_change_to_the_top_eV": -0.08, "rev-vdW-DF2_prefactor_over_the_top_at_300_°C_per_s": "2.1e+12", "log10_rate_constant_per_s": {"rev-vdW-DF2": [-1.6, 0.8, 2.6], "r²SCAN+rVV10": [-3.4, -0.6, 1.3], "optB88-vdW": [0.5, 2.6, 4.0], "RPBE": [-3.3, -0.5, 1.4], "range": [3.9, 3.2, 2.7], "range_without_RPBE": [3.9, 3.2, 2.7]}}}, "in_rev-vdW-DF2": {"apart": {"Si2H6*": "it lies clear of the slab", "Cl*": "Cl to 1 Co and 1 Si", "HCl*": "it lies clear of the slab", "SiH3SiH2*": "Si to 2 Co and 3 Si; H to 1 Co (×2); Si to 1 Co and 1 Si"}, "along_the_path": {"before": {"eV_against_the_top_on_the_structures_mesh": -1.21, "parting_Si1–H3_Å": 1.57, "forming_H3–Cl9_Å": 3.2, "bonded": "H to 1 Co; Cl to 2 Co and 1 Si"}, "top": {"eV_against_the_top_on_the_structures_mesh": 0.0, "parting_Si1–H3_Å": 2.26, "forming_H3–Cl9_Å": 1.47, "bonded": "Si to 1 Co; Cl to 1 Co"}, "after": {"eV_against_the_top_on_the_structures_mesh": -1.06, "parting_Si1–H3_Å": 5.3, "forming_H3–Cl9_Å": 1.3, "bonded": "Si to 1 Co"}}, "at_the_top": {"bonds_to_the_slab_Å": {"Si1–Co(s)": [2.37], "Cl9–Co(s)": [2.42]}, "own_bonds_Å": {"Si1–H2": 1.5, "Si1–H4": 1.49, "Si1–Si5": 2.37, "Si5–H6": 1.49, "Si5–H7": 1.49, "Si5–H8": 1.5, "H3–Cl9": 1.47}, "bader_charge_e": -0.02, "bader_charges_e": {"Si1": 1.34, "H2": -0.62, "H3": 0.2, "H4": -0.61, "Si5": 1.93, "H6": -0.64, "H7": -0.64, "H8": -0.64, "Cl9": -0.35}, "work_function_eV": {"the_layer_alone": 5.66, "with_it": 5.66}, "wavenumbers_cm-1": "216i 48 81 132 142 174 186 191 231 404 430 465 521 535 648 700 735 825 842 908 914 919 2101 2125 2140 2149 2160", "to_the_nearest_spectators_Å": ["H2–Cl(l) 2.57", "H4–Cl(l) 2.95", "Cl9–Cl(l) 3.02"], "structure_Å": "Si1 0.00 0.00 1.51; H2 -1.04 1.03 1.83; H3 -0.77 -1.96 0.70; H4 1.32 0.67 1.70; Si5 -0.21 -1.27 3.50; H6 0.52 -2.57 3.55; H7 -1.65 -1.50 3.84; H8 0.39 -0.36 4.53; Cl9 -1.47 -3.15 1.21; Co(s) 0.01 -0.52 -0.79; Co(s) -2.92 -3.60 -0.68; Cl(l) -2.66 2.96 1.29; Cl(l) 3.68 2.42 1.39; Cl(l) -4.48 -3.32 1.09"}}, "notes": ["Si2H6* is bound differently on the clean face (Si to 1 Co and 1 Si (×2); H to 1 Co (×2)), so the two faces' values are of unlike states.", "HCl* is bound differently on the clean face (Cl to 1 Co), so the two faces' values are of unlike states."], "doubts": ["Some of these results are doubtful; see the notes after them."], "notes_on_the_results": {"doubts": ["Si2H6*, with the layer, moves an atom of the slab by about 1.14 Å, so it doesn't simply lie on the face as that was cut.", "On PET-MAD 18 of 112 starts of Si2H6* broke up, so it may split where it reaches the slab, as most of those starts put it in a ready hole in the layer. Its state is only the lowest that stayed whole.", "In rev-vdW-DF2 1 of 3 starts of Si2H6* on the clean face didn't stay as they were. The lowest of those became SiH3SiH2* + H*, 0.05 eV above the given state, which may be short-lived.", "On PET-MAD 16 of 40 starts of Si2H6* on the clean face broke up, so it may split as it lands. Its state is only the lowest that stayed whole.", "Cl*, with the layer, moves an atom of the slab by about 1.21 Å, so it doesn't simply lie on the face as that was cut.", "HCl*, with the layer, moves an atom of the slab by about 1.15 Å, so it doesn't simply lie on the face as that was cut.", "SiH3SiH2*, with the layer, moves an atom of the slab by about 1.12 Å, so it doesn't simply lie on the face as that was cut.", "The top, with the layer, moves an atom of the slab by about 1.11 Å, so it doesn't simply lie on the face as that was cut."]}, "run_times": ["a search for a fragment's layers with the learned potential PET-MAD (114 atoms): 3,923 s on 16 vCPUs (AMD EPYC).", "anneals by molecular dynamics, and relaxations with a learned potential, and not DFT (106 atoms): 85 s on one shared H100.", "relaxations with a learned potential, and not DFT (106 atoms): 1 s on one shared H100.", "rev-vdW-DF2 relaxation of a slab in our DFT code, 5 runs (106 atoms): 100 to 143 s each on 16 vCPUs (AMD EPYC).", "rev-vdW-DF2 single point on a slab in our DFT code, with a search for lower electronic states, 3 runs (106 to 115 atoms): 36 to 604 s each on 16 vCPUs (AMD EPYC).", "a search for a fragment's poses with the learned potential PET-MAD (104 atoms): 581 s on 16 vCPUs (AMD EPYC).", "a search for a step's saddles with the learned potential PET-MAD, 2 runs (105 to 115 atoms): 2,643 to 3,277 s each on 16 vCPUs (AMD EPYC, Intel Xeon).", "a search for a fragment's poses among spectators with the learned potential PET-MAD (114 atoms): 1,603 s on 16 vCPUs (AMD EPYC).", "rev-vdW-DF2 search for a saddle and its ends in our DFT code, with the learned potential PET-MAD choosing the steps (115 atoms): 803 s on 16 vCPUs (AMD EPYC).", "r²SCAN+rVV10 single point on a slab in our DFT code, with a search for lower electronic states, 2 runs (106 to 115 atoms): 188 to 359 s each on 16 vCPUs (AMD EPYC, Intel Xeon).", "optB88-vdW single point on a slab in our DFT code, with a search for lower electronic states, 2 runs (106 to 115 atoms): 56 to 106 s each on 16 vCPUs (AMD EPYC, Intel Xeon).", "RPBE single point on a slab in our DFT code, with a search for lower electronic states, 2 runs (106 to 115 atoms): 47 to 55 s each on 16 vCPUs (AMD EPYC).", "rev-vdW-DF2 force constants of an adsorbate by finite differences in our DFT code, 2 runs (115 atoms): 417 to 517 s each on 16 vCPUs (AMD EPYC)."]}